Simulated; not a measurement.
{"conductor": "TiB2 (AlB2 type)", "boundary": "(20-21)[1-210] symmetric tilt boundary", "disorientation_deg": 44, "series": ["The resistance of grain boundaries in TiB2 (AlB2 type): symmetric tilt about [1-210]", "The resistance of grain boundaries in TiB2 (AlB2 type): twins by 180° about the boundary's normal", "The resistance of the (20-21)[1-210] symmetric tilt boundary in AlB2 type conductors"], "method": "Landauer transmission at zero bias between two semi-infinite perfect crystals, from plane-wave PAW DFT in our DFT code, in r²SCAN, PBEsol and LAK (the meta-GGA of Lebeda, Aschebrock and Kümmel), all on one structure. The junction's potential comes from a slab of 171 atoms, with about 25 Å or more of each crystal, k-points that span 57 Å or more, Fermi–Dirac occupations at 300 K and no search for lower electronic states. Each crystal's potential comes from a bulk run of its own. The plane waves fade out smoothly around 360 eV in r²SCAN, 330 eV in PBEsol and 570 eV in LAK. The conductance per area, G, is averaged over the electrons' energies at 300 K, with the atoms at rest, and is summed over 2,046 inequivalent k-points in r²SCAN, which the program refined. With G₁ and G₂ the perfect crystals' ballistic conductances, the specific resistance is 1/G − (1/G₁ + 1/G₂)/2, a formula that takes the arriving electrons' directions to be randomised. 1 fΩ m² is 10⁻¹⁵ Ω m². In r²SCAN, PBEsol and LAK we left out the program's second self-consistent run, at 300 K and on refined k-points.", "structure_found_by": "The clean boundary is flat, ordered and at 0 K. 442 trials on interatomic potentials, ranked by the learned potential PET-MAD, proposed its forms, at the crystal's own composition. r²SCAN relaxed the best in a periodic bicrystal, whose boundaries are about 12 Å apart, and this is the lowest that ended soundly, or the simplest that ties with it. It was then set between two perfect crystals at r²SCAN's lattice, which were held at the offset of that bicrystal's grains, and r²SCAN relaxed the 18 Å between them again, in a slab with about 7 Å or more of each.", "tests": "On 15 ordered grain boundaries in 11 conductors, 25 Å of each crystal in the slab changed the resistance by at most 0.5%. Relaxing a region about 10 Å thicker around each of those boundaries changed its resistance by at most 2%. As a second code, SIESTA with TBtrans repeated 200 of our smaller ordered boundaries in PBEsol, on the same structures and by the same formula. Of those, 95 had a guest, and 183 were drawn at random. It gave no result on 2 more. Our DFT code's whole resistance differed from SIESTA's by a median 1.3%, and by at most 20%.", "lab_check": "We found no usable measurement of the resistance of a boundary or fault in such a compound. On elemental metals' clean boundaries this method missed its lab check, as in earlier studies, since real polycrystals resisted up to several times as much.", "results": {"r²SCAN": {"specific_resistance_fOhm_m2": 5.5, "conductance_per_fOhm_m2": 0.1188, "perfect_crystal's_ballistic_conductance_per_fOhm_m2": 0.343, "percent_of_channels_reflected": 65.3, "program's_estimate_of_the_k_sum's_error_in_the_conductance_percent": 0.7}, "PBEsol": {"specific_resistance_fOhm_m2": 5.15, "conductance_per_fOhm_m2": 0.1234, "perfect_crystal's_ballistic_conductance_per_fOhm_m2": 0.339, "percent_of_channels_reflected": 63.6, "program's_estimate_of_the_k_sum's_error_in_the_conductance_percent": 0.7}, "LAK": {"specific_resistance_fOhm_m2": 5.26, "conductance_per_fOhm_m2": 0.1237, "perfect_crystal's_ballistic_conductance_per_fOhm_m2": 0.354, "percent_of_channels_reflected": 65.1, "program's_estimate_of_the_k_sum's_error_in_the_conductance_percent": 0.7}}, "range_across_methods_as_percent_of_their_mean": 6.6, "resistivity_that_one_such_boundary_across_a_line_every_10_nm_would_add_uOhm_cm": {"r²SCAN": 55.0, "PBEsol": 51.5, "LAK": 52.6}, "copper_calculated_likewise": {"boundary": "Σ5 (210)[001] symmetric tilt boundary", "specific_resistance_fOhm_m2": {"r²SCAN": 0.142, "PBEsol": 0.14, "LAK": 0.146}, "this_boundary's_over_that": {"r²SCAN": 39, "PBEsol": 37, "LAK": 36}}, "the_boundary": {"about": "In r²SCAN, for the clean boundary in the periodic bicrystal. A bond joins unlike atoms within 2.97 Å. An atom is disturbed if its neighbours lie, as a root mean square, over a tenth of the shortest bond from their places in either grain.", "lattice_constants_A": [3.025, 3.025, 3.222], "energy_J_m2": 2.424, "excess_volume_A3_per_A2": 0.07, "repeat's_area_A2": 21.0, "the_boundary's_plane_is": "a mirror", "disturbed_atoms_per_nm2": 42.8, "net_bonds_missing_per_nm2": 9.5, "shortest_distances_A": {"bicrystal": {"B–B": 1.67, "B–Ti": 2.29, "Ti–Ti": 2.71}, "bulk": {"B–B": 1.75, "B–Ti": 2.38, "Ti–Ti": 3.02}}}, "its_electrons": {"method": "r²SCAN", "percent_reflected_at_0.15_eV_below_the_Fermi_level_at_it_and_0.15_eV_above": [58, 65, 66], "least_and_most_Bader_charge_e": {"between_the_crystals": {"B": [-1.02, -0.59], "Ti": [1.45, 1.54]}, "in_the_lower_crystal": {"B": -0.77, "Ti": 1.54}}}, "structure": {"repeat_in_the_plane_A": [[3.0248, 0.0, 0.0], [-1.5124, 6.9564, 0.0]], "lower_crystal": {"fills_the_heights_below_A": 3.07, "vectors_A": [[-3.0248, 0.0, 0.0], [-1.5124, -6.9564, 0.0], [0.0, -2.985, 1.2134]], "atoms_A": [["Ti", 0.0, 0.0, 6.104], ["B", -1.512, -1.164, 7.519], ["B", 0.0, -0.835, 8.328]]}, "atoms_between_A": [["B", 1.512, 4.147, 3.476], ["Ti", 0.0, 5.97, 3.677], ["B", 0.0, 0.836, 3.879], ["B", 1.512, 1.163, 4.689], ["Ti", 0.0, 2.985, 4.89], ["B", 1.512, 4.806, 5.094], ["B", 0.0, 5.131, 5.904], ["Ti", 0.0, 0.001, 6.106], ["B", 1.512, 1.831, 6.3], ["B", 0.0, 2.161, 7.116], ["Ti", 1.512, 3.972, 7.325], ["B", 0.0, 5.783, 7.518], ["B", 1.512, 6.101, 8.326], ["Ti", 1.512, 0.987, 8.508], ["B", 0.0, 2.829, 8.74], ["B", 1.512, 3.144, 9.59], ["Ti", 0.0, 4.952, 9.803], ["B", 1.512, 6.77, 9.91], ["B", 1.512, 0.152, 10.7], ["Ti", 0.0, 1.945, 10.853], ["B", 1.512, 3.829, 11.24], ["B", 0.0, 4.117, 12.207], ["B", 1.512, 0.881, 12.207], ["Ti", 1.512, 6.056, 12.207], ["B", 1.512, 3.829, 13.174], ["Ti", 0.0, 1.945, 13.561], ["B", 1.512, 0.152, 13.714], ["B", 1.512, 6.77, 14.504], ["Ti", 0.0, 4.952, 14.611], ["B", 1.512, 3.144, 14.824], ["B", 0.0, 2.829, 15.675], ["Ti", 1.512, 0.987, 15.906], ["B", 1.512, 6.101, 16.088], ["B", 0.0, 5.783, 16.896], ["Ti", 1.512, 3.972, 17.089], ["B", 0.0, 2.161, 17.298], ["B", 1.512, 1.831, 18.114], ["Ti", 0.0, 0.001, 18.308], ["B", 0.0, 5.131, 18.51], ["B", 1.512, 4.806, 19.32], ["Ti", 0.0, 2.985, 19.524], ["B", 1.512, 1.163, 19.725], ["B", 0.0, 0.836, 20.535], ["Ti", 0.0, 5.97, 20.738], ["B", 1.512, 4.147, 20.938]], "upper_crystal": {"fills_the_heights_above_A": 21.344, "vectors_A": [[3.0248, 0.0, 0.0], [1.5124, 6.9564, 0.0], [0.0, 2.985, 1.2134]], "atoms_A": [["Ti", 0.0, 0.0, 18.311], ["B", 1.512, 1.164, 19.726], ["B", 0.0, 0.835, 20.535]]}}, "run_times": ["r²SCAN relaxation between two leads, in our DFT code (81 atoms): 70 s on 32 vCPUs (Intel Xeon).", "r²SCAN transmission in our DFT code (171 atoms): 95 s on one H100.", "PBEsol transmission in our DFT code (171 atoms): 90 s on one H100.", "LAK transmission in our DFT code (171 atoms): 123 s on one H100."]}